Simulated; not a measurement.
{"formula": "Sr2CrUO6", "space_group": "P2_1/c", "property": "Bader charges", "method": {"name": "r²SCAN+U (U = 1 eV on Cr and 1 eV on uranium), with Bader's analysis of the density", "program": "our DFT code", "known_error": "In our tests on over 100 crystals, our DFT code's and VASP's mean charges of an element differed by 0.01 e in the median, and by about 0.3 e at most, in perchlorates, where our DFT code's match a calculation with all the electrons."}, "notes": ["A Bader charge is not an oxidation state: in a salt it's usually smaller, and in an alloy it also counts how the atoms share the space.", "Our own script averages the atoms' charges, and gives any maximum of the density on a bond between two like atoms of a non-metal or metalloid to those atoms.", "The values leave out spin–orbit coupling.", "The remaining notes are on the crystal's structure and ground state.", "The ground state's moments on uranium are the spins alone, without the orbital moments that spin–orbit coupling brings. The real moments on uranium, and their order, may be quite different, or they may vanish.", "In our tests on oxides, the gap in r²SCAN with a U missed measured ones by 0.5 eV on average, and was about as often too wide as too narrow.", "With spin–orbit coupling a gap in r²SCAN+U is usually too narrow, so it needn't be nearer the real one than the gap without.", "r²SCAN+U can choose the wrong magnetic order, or give one to a crystal that really has none."], "caution": "The crystal's structure or ground state is in some doubt; see the notes after the results.", "structure": {"cell": {"a": 5.769, "b": 5.766, "c": 9.954, "beta": 125.16}, "sites": [["Sr", "4e", 0.2427, 0.0251, 0.7485], ["Cr", "2a", 0, 0, 0], ["U", "2d", 0.5, 0, 0.5], ["O", "4e", 0.1767, 0.228, 0.4655], ["O", "4e", 0.235, 0.7125, 0.4645], ["O", "4e", 0.3079, 0.012, 0.2414]], "relaxed_in": "r²SCAN+U (U = 1 eV on Cr and 1 eV on uranium)", "starting_structure": "a calculated one from the Alexandria database"}, "values": {"mean_charges_e": {"Sr": 1.62, "Cr": 1.89, "U": 2.72, "O": -1.31}, "mean_basin_volumes_Å3": {"Sr": 16.3, "Cr": 7.8, "U": 14.7, "O": 13.4}}, "ground_state": {"method": "r²SCAN+U", "program": "our DFT code", "energy_above_hull_meV_per_atom": 0, "magnetic_order": "antiferromagnetic", "kind_of_order_is_decided_in_this_method": false}, "notes_on_the_results": {"notes": ["The remaining notes are on the crystal's structure and ground state.", "Learned potentials relaxed some other structures of this formula and put them higher, and DFT didn't calculate them, so one may still be lower.", "The magnetic order is undecided, since the lowest states are too close to rank with confidence.", "The gap depends on the order: in r²SCAN+U and on the same k-points, another state, with a net moment of 1.0 μB per formula unit, has a gap that is 0.10 eV narrower."]}, "run_times": {"this_property": ["Our DFT code, r²SCAN+U single point with Bader charges (20 atoms, 150 k-points, spin-polarised): 70 s on 16 vCPUs (Intel Xeon)."]}}